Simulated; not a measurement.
{"material": "amorphous C₅₆Si₄₄ at 2.299 g/cm³", "family": "covalent amorphous films", "design": {"base": "Si", "second": "C", "second_percent": 56, "third": null, "third_percent": 0, "fourth": null, "fourth_percent": 0, "packing": 87}, "nominal_atomic_percent": {"C": 56.0, "Si": 44.0}, "method": "One cell of this glass, which learned potentials quenched from the melt and DFT then relaxed. One cell's values scatter about the glass's. Springs hindered gas molecules from forming while it was hot, and where there is Si they also hinder any O from bonding to C or H. The density is an input. So fast a quench leaves far more dangling bonds than a real film has, and the composition may really crystallise or unmix. VASP then calculated the cells in r²SCAN+rVV10 at one k-point, without spin. A cell counts as relaxed if no force is over 0.15 eV/Å. A learned potential proposes how the ions follow a strain or a field, and directions in which it slides are pinned. That can leave one cell's modulus a fifth too high. The moduli are Voigt's averages, an upper bound. Neighbours are counted within 0.4 Å of the sum of their covalent radii but not across four-membered rings, and their means are over the atoms other than hydrogen. The mean bond length averages each kind of bond's median, and leaves out bonds to hydrogen. The formation energy is from the elements' crystals and molecules, whose runs had their own cutoff and k-meshes, with no correction. The electrons' responses are plain r²SCAN's. The spectrum is of independent electrons on a finer mesh, with the empty bands raised by HSE06's shift. The index is at 633 nm, from ε∞ in a finite field, with that spectrum's dispersion. A defect's absorption can pull a cell's index below √ε∞.", "check_against_measurements": {"summary": "Against measurements on deposited films, at their measured densities, this method's mean error, and its root-mean-square error in a change, were: Young's modulus 15% high and 31% (9 cases, and 4 with no value); index 31% high and 76% (10 cases, and 7 with no value); dielectric constant κ 4% low and 23% (13 cases, and 1 with no value). Over amorphous materials of all sorts, they were 1% high and 2% for 50 bond lengths, and 1% high and 13% for 53 coordination numbers. The index did no better than predicting no change. No formation energy or thermal conductivity was compared.", "properties": {"Young's modulus": {"bar": "missed, with an error in a change of 31%, against a bar of 22% and 143% for predicting no change", "least_change_taken_as_resolved": "37%"}, "dielectric constant κ": {"bar": "missed, with an error in a change of 23%, against a bar of 15% and 40% for predicting no change", "least_change_taken_as_resolved": "27%"}, "mean bond length": {"bar": "missed, with an error in a change of 2.7% among films, against a bar of 2% and 22% for predicting no change", "least_change_taken_as_resolved": "4%"}, "mean coordination number": {"bar": "missed, with an error in a change of 13% (15% among films), against a bar of 10% and 69% for predicting no change", "least_change_taken_as_resolved": "17%"}}, "failed": {"refractive index": "an error in a change of 76%, against a bar of 3.5% and 18% for predicting no change"}}, "atoms_in_the_cell": {"C": 56, "Si": 44}, "density_g_per_cm3": 2.299, "youngs_modulus_gpa": 203.316, "mean_coordination": 3.7, "mean_bond_length_angstrom": 1.866, "formation_energy_ev_per_atom": 0.39, "pressure_gpa": -6.495, "bulk_modulus_gpa": 109.092, "shear_modulus_gpa": 85.471, "failures": [], "structure_from_the_learned_potential": {"cubic_cell_side_angstrom": 11.129, "positions_angstrom": {"C": [[4.154, 9.148, 6.241], [2.043, 2.43, 3.912], [7.057, 2.5, 6.314], [4.259, 1.012, 10.462], [7.149, 8.292, 1.373], [1.414, 8.346, 5.79], [0.424, 7.272, 8.721], [9.911, 2.568, 7.218], [7.624, 1.181, 8.774], [10.867, 9.957, 7.928], [11.02, 2.364, 6.658], [5.253, 6.742, 10.893], [2.381, 6.032, 11.035], [4.628, 3.832, 1.144], [4.424, 3.496, 9.215], [3.021, 2.793, 6.813], [5.772, 4.515, 4.391], [1.855, 1.391, 8.981], [7.996, 7.295, 9.728], [7.517, 4.992, 0.559], [4.778, 0.739, 2.808], [1.649, 7.847, 2.316], [3.443, 9.42, 3.681], [2.405, 9.68, 8.515], [3.168, 3.194, 3.825], [5.478, 9.325, 9.184], [8.798, 8.664, 10.006], [2.194, 9.761, 10.097], [10.926, 1.058, 3.636], [0.812, 9.136, 10.779], [3.57, 6.677, 8.229], [9.69, 9.496, 4.951], [9.653, 10.45, 1.406], [6.928, 10.928, 0.367], [7.369, 5.74, 6.927], [6.962, 2.764, 0.08], [1.959, 0.292, 5.957], [7.744, 8.932, 7.081], [7.753, 0.536, 3.547], [3.236, 8.842, 10.839], [1.814, 0.189, 1.364], [3.551, 4.052, 6.601], [6.611, 8.903, 3.945], [7.592, 4.012, 10.627], [6.608, 7.541, 4.529], [6.138, 3.322, 3.448], [4.508, 6.764, 2.32], [4.713, 0.64, 7.445], [6.706, 9.143, 2.531], [1.025, 4.602, 8.458], [8.047, 4.133, 9.28], [3.688, 6.435, 4.85], [0.671, 8.716, 2.693], [4.225, 9.499, 0.718], [4.987, 0.675, 4.45], [7.59, 10.426, 6.464]], "Si": [[6.641, 0.79, 7.304], [5.266, 10.539, 10.689], [10.619, 8.792, 9.505], [4.502, 2.697, 2.652], [3.86, 1.798, 8.696], [4.376, 7.773, 9.664], [7.264, 7.356, 6.14], [8.342, 5.765, 8.535], [6.649, 4.3, 6.063], [3.398, 7.405, 6.381], [4.992, 9.823, 4.681], [10.766, 5.695, 8.201], [8.281, 9.562, 0.485], [0.283, 9.967, 1.261], [8.218, 2.714, 8.044], [7.256, 8.765, 8.844], [6.686, 1.811, 4.507], [0.107, 8.778, 4.491], [1.058, 8.593, 7.58], [0.789, 1.592, 5.105], [6.524, 11.06, 2.198], [4.118, 4.856, 8.123], [3.485, 10.539, 2.154], [6.534, 3.823, 1.6], [4.022, 5.633, 0.742], [5.44, 6.314, 3.908], [2.541, 9.75, 5.319], [3.175, 7.513, 3.364], [7.111, 6.704, 0.142], [9.421, 9.825, 6.75], [1.451, 2.908, 7.963], [4.968, 2.804, 10.775], [3.681, 1.202, 5.948], [7.381, 1.21, 10.486], [1.914, 7.708, 0.432], [1.886, 6.034, 9.285], [2.414, 0.488, 10.611], [1.228, 1.351, 2.647], [1.356, 11.096, 7.829], [7.946, 10.13, 4.664], [5.256, 8.007, 1.173], [3.861, 4.558, 4.903], [9.489, 0.301, 2.895], [4.252, 9.983, 7.871]]}}, "structure_relaxed_by_dft": {"cubic_cell_side_angstrom": 11.129, "positions_angstrom": {"C": [[4.162, 9.149, 6.239], [2.06, 2.426, 3.911], [7.098, 2.498, 6.301], [4.267, 1.017, 10.495], [7.165, 8.304, 1.371], [1.455, 8.282, 5.818], [0.421, 7.272, 8.749], [9.927, 2.571, 7.225], [7.611, 1.144, 8.76], [10.879, 9.959, 7.94], [11.049, 2.362, 6.673], [5.269, 6.731, 10.892], [2.348, 6.014, 11.102], [4.644, 3.852, 1.142], [4.381, 3.476, 9.184], [2.923, 2.836, 6.695], [5.796, 4.515, 4.376], [1.885, 1.378, 8.993], [7.987, 7.301, 9.688], [7.562, 4.99, 0.541], [4.776, 0.727, 2.811], [1.65, 7.854, 2.338], [3.431, 9.416, 3.686], [2.419, 9.678, 8.525], [3.178, 3.195, 3.809], [5.47, 9.334, 9.186], [8.801, 8.692, 9.999], [2.212, 9.754, 10.118], [10.914, 1.107, 3.614], [0.83, 9.141, 10.801], [3.548, 6.696, 8.239], [9.71, 9.47, 4.983], [9.659, 10.503, 1.38], [6.923, 10.954, 0.368], [7.381, 5.754, 6.897], [6.958, 2.777, 0.045], [1.927, 0.271, 5.954], [7.746, 8.934, 7.077], [7.757, 0.548, 3.536], [3.243, 8.835, 10.849], [1.809, 0.166, 1.37], [3.539, 4.05, 6.601], [6.597, 8.904, 3.929], [7.604, 4.019, 10.604], [6.598, 7.562, 4.518], [6.165, 3.295, 3.428], [4.504, 6.769, 2.328], [4.678, 0.668, 7.429], [6.774, 9.141, 2.517], [1.012, 4.607, 8.484], [8.041, 4.126, 9.243], [3.692, 6.409, 4.86], [0.644, 8.699, 2.716], [4.243, 9.501, 0.731], [4.98, 0.682, 4.458], [7.58, 10.427, 6.435]], "Si": [[6.625, 0.782, 7.285], [5.265, 10.535, 10.699], [10.63, 8.808, 9.528], [4.519, 2.69, 2.625], [3.863, 1.729, 8.765], [4.376, 7.776, 9.663], [7.253, 7.376, 6.138], [8.353, 5.767, 8.508], [6.727, 4.307, 6.018], [3.336, 7.411, 6.373], [4.986, 9.833, 4.686], [10.754, 5.707, 8.215], [8.28, 9.608, 0.457], [0.292, 9.954, 1.284], [8.202, 2.696, 8.052], [7.26, 8.791, 8.844], [6.692, 1.805, 4.501], [0.087, 8.688, 4.513], [1.069, 8.582, 7.608], [0.795, 1.586, 5.106], [6.521, 11.069, 2.199], [3.963, 4.874, 8.172], [3.489, 10.518, 2.16], [6.556, 3.831, 1.579], [4.019, 5.64, 0.764], [5.438, 6.322, 3.901], [2.532, 9.73, 5.331], [3.162, 7.497, 3.385], [7.125, 6.69, 0.112], [9.41, 9.82, 6.773], [1.454, 2.907, 8.015], [4.975, 2.824, 10.775], [3.642, 1.204, 5.919], [7.387, 1.21, 10.476], [1.934, 7.716, 0.46], [1.853, 6.049, 9.352], [2.417, 0.476, 10.648], [1.241, 1.329, 2.641], [1.359, 11.084, 7.834], [7.973, 10.125, 4.633], [5.25, 7.99, 1.171], [3.928, 4.544, 4.904], [9.466, 0.377, 2.837], [4.247, 9.985, 7.872]]}}, "run_times": ["melt and quenches on learned NEPs in LAMMPS, and an anneal on PET-MAD-S 1.6, 6 runs (100 atoms): 4,031 to 7,382 s each on 4 vCPUs (AMD EPYC).", "r²SCAN+rVV10 relaxation in VASP, 6 runs (100 atoms): 461 to 872 s each on 16 vCPUs (AMD EPYC).", "r²SCAN response to a field in VASP, with no result: 80 s on 16 vCPUs (AMD EPYC).", "r²SCAN+rVV10 elastic constants in VASP, 6 runs (100 atoms): 714 to 1,372 s each on 16 vCPUs (AMD EPYC).", "HSE06 levels in VASP, 4 runs (100 atoms): 117 to 142 s each on 16 vCPUs (AMD EPYC).", "r²SCAN optical spectrum in VASP, 4 runs (100 atoms): 443 to 755 s each on 16 vCPUs (AMD EPYC).", "r²SCAN response to a field in VASP, 3 runs (100 atoms): 1,211 to 1,572 s each on 16 vCPUs (AMD EPYC).", "r²SCAN response to a field in VASP (again, by damped steps, as the Born charges had missed their sum rule), 2 runs (100 atoms): 5,694 to 6,620 s each on 16 vCPUs (AMD EPYC).", "r²SCAN+rVV10 force constants in VASP, 2 runs (100 atoms): 508 to 800 s each on 16 vCPUs (AMD EPYC).", "r²SCAN response to a field in VASP (again, by damped steps, as the Born charges had missed their sum rule), with no result: 11,357 s on 16 vCPUs (AMD EPYC)."]}